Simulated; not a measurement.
{"formula": "Sc3CuC2", "space_group": "P6_3/mmc", "property": "electric field gradients and quadrupole couplings", "method": {"name": "r²SCAN", "program": "dft", "known_error": "These runs use's own PAW data, which differ from the ground state's."}, "notes": ["The gradients are for atoms at rest. Vzz is the tensor's principal value of largest size. A coupling is the size of eQVzz/h, for the isotope's tabulated quadrupole moment Q (Stone, IAEA, INDC(NDS)-0833, 2021). A site's number counts its element's sites in the structure's order."], "caution": "Some of these results are doubtful; see the notes after them.", "values": {"sites": {"Sc1": {"Vzz_1e21_V_per_m2": -1.42, "asymmetry": 0.0, "isotope": "45Sc", "quadrupole_coupling_size_MHz": 7.53, "highest_NQR_line_MHz": 1.61}, "Sc2": {"Vzz_1e21_V_per_m2": 4.2, "asymmetry": 0.0, "isotope": "45Sc", "quadrupole_coupling_size_MHz": 22.4, "highest_NQR_line_MHz": 4.79}, "Cu": {"Vzz_1e21_V_per_m2": 3.81, "asymmetry": 0.0, "Vzz_axis": "along c", "isotope": "63Cu", "quadrupole_coupling_size_MHz": 20.2, "highest_NQR_line_MHz": 10.1}, "C": {"Vzz_1e21_V_per_m2": 0.91, "asymmetry": 0.0}}}, "structure": {"cell": {"a": 3.36, "c": 18.651}, "sites": [["Sc", "2a", 0, 0, 0], ["Sc", "4f", "1/3", "2/3", 0.1335], ["Cu", "2b", 0, 0, 0.25], ["C", "4f", "1/3", "2/3", 0.5773]], "relaxed_in": "r²SCAN", "starting_structure": "a calculated one from the Open Quantum Materials Database"}, "ground_state": {"method": "r²SCAN", "program": "dft", "energy_above_hull_meV_per_atom": 127, "magnetic_order": "none"}, "notes_on_the_results": {"notes": ["By Löwdin's projections in the DFT code, Cu's d orbitals hold 9.82 electrons, and dxy + dx²−y² − (dxz + dyz)/2 − dz² is +0.01, with z along the axis of Vzz. These counts move charge from anions to cations, so they compare only between sites with like neighbours, and to about 0.03 electron. A positive imbalance makes Vzz more positive, but uneven p orbitals, which aren't counted, often outweigh it.", "At Sc1, Sc2 and C, a coarser mesh of k-points may change the gradient by up to a quarter, or by 0.04 × 10²¹ V/m² where it is small.", "The remaining notes are on the crystal's structure and ground state.", "The ground state's bands, in r²SCAN, touch or overlap only slightly, and that functional can close a real gap."]}, "run_times": {"this_property": ["r²SCAN single point with electric field gradients (12 atoms, 1,444 k-points): 2.2 min on 4 vCPUs (Intel Xeon).", "r²SCAN single point with electric field gradients on a coarser k-mesh as a check (12 atoms, 675 k-points): 24 s on 4 vCPUs (Intel Xeon).", "r²SCAN single point (12 atoms, 675 k-points): 50 s on 4 vCPUs (Intel Xeon).", "Together these used 14 vCPU-minutes."]}}